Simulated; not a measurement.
{"subject": "A step of wet etching: the Si–O bond of Si(OSiH₃)₂(OH)–OSiH₃, attacked in water by F⁻ with NH₄⁺, with 3 further water molecules", "context": "The cluster is a free molecule that stands for one site of SiO₂, with no lattice to hold it. The etchant is met in ammonium fluoride. Clusters and etchants are crossed systematically, so this needn't be a workable etch, and one step's rate isn't a film's etch rate.", "cluster_smiles": "O[Si:1](O[SiH3])(O[SiH3])[O:2][SiH3]", "etchant_smiles": "[F-:3].[NH4+]", "numbered_atoms": "1 is the centre, 2 leaves it, and 3 or an atom like it attacks. Protons on N, O, S and halogens are free to move, so the names are of the starting forms.", "total_charge": 0, "method": {"search": "A learned potential (OrbMol-v2), with a correction for the solvent that we fitted to DFT, searched at random for the complexes, intermediates and saddles, with protons passing directly or by way of the other molecules. It kept only paths on which the named etchant breaks the named bond, though a water may bind the centre too, and which leave the cluster's other bonds whole. So an attack by another of the molecules, on another bond or on a capping group may be faster. Most of that search ran on a quicker network that we taught to copy the potential, which then refined the lowest. All structures are closed shells, so no path by way of radicals, or of the solid's own electrons and holes, was searched.", "structures_and_vibrations": "B3LYP-D4 in PySCF, in a C-PCM continuum of water with SMD's radii (but at least 2 Å for metals), then converged the lowest candidates, followed each saddle downhill to both its ends by relaxations in short steps, and gave the vibrations, by differences of its forces. Its basis is def2-SVP on H to F, and def2-TZVP on heavier atoms without the main groups' f functions, with diffuse functions on N, chalcogens and halogens. Every structure, vibration and energy here is from DFT or beyond. ", "energies": "Final energies are single points by PySCF, in the def2-TZVPD basis with density fitting, in SMD's continuum of water at 25 °C, with SMD18's radii for Br and I and at least 2 Å for each metal. Elements past Kr have def2's scalar-relativistic core potentials, and there is no other relativity, no spin–orbit coupling and no counterpoise correction. The second continuum is C-PCM, with 1.2 times the van der Waals radii (1.32 Å for H, and at least 2.4 Å for metals) and no surface tensions. The values in a vacuum are on the same structures. There most ions with two or more negative charges don't bind their last electrons, which only the basis holds in. CCSD(T) is a composite estimate of its basis limit in a vacuum, with ωB97M-V's solvation energy added: Hartree–Fock in quadruple zeta, MP2's correlation extrapolated from triple and quadruple zeta (both by PySCF), and Psi4's DLPNO-CCSD(T) less its local MP2 in triple zeta, with its normal cut-offs, but for a tight one on pairs and looser ones on triples. The bases are jun-cc-pV(n+d)Z for H, B to F and Al to Cl, cc-pwCVnZ for the d block, and aug-cc-pwCVnZ less its highest diffuse shell for the heavier p block, with core potentials from Cu on. The d block's outer cores and the heavier p block's d shells are correlated, and other cores are frozen. On 14 small reactions of ours, the local approximation was 0.014 eV (0.6% of their mean size) from canonical CCSD(T) on average, and at most 0.04 eV (3%), and bound every complex a little too weakly.", "charges_and_bond_orders": "Charges, Wiberg's bond orders (both in intrinsic atomic orbitals) and frontier levels are ωB97M-V's in SMD. Atoms are numbered by their lines in that point's own structure, and angles are in degrees.", "free_energies": "A free energy adds to each method's energy the zero-point and thermal terms of a rigid rotor and harmonic oscillator, with Grimme's free-rotor entropy for soft modes, at 1 mol/L. Each state is the lowest arrangement that was found for it, with no symmetry number or entropy of conformers, so values are for one bond. Changes of conformer and of hydrogen bonds, the moves of protons away from an intermediate's centre or within the reactants' and products' complexes, and a metal's uptake of water are all taken to be fast.", "barriers_and_rates": "The barrier is the largest rise in free energy along the path, from the separate reactants, their complex, or any intermediate that is reached before that rise's top. B3LYP-D4, with estimated thermal terms, judges which minima off the path are so reached. But where such a minimum seemed deep enough to raise the barrier, and its way in lay within about 30 kJ/mol of that top, ωB97M-V at 25 °C settles it for all methods. Every method's barrier is along the path that is lowest by ωB97M-V, which needn't be its own lowest. Rates are Eyring's, with no tunnelling or recrossing. The continuum is that of pure water at 25 °C at every temperature, which is a rough stand-in for a hot or concentrated bath, and its own entropy is counted in the energy. Bringing molecules together costs a gas's entropy here, so a barrier from the separate reactants probably grows too fast with temperature, by roughly 15 kJ/mol in 100 K, and these rates give no reliable activation energy."}, "known_errors": "These calculations missed their check against measurements, in every method. On 31 measured rates of molecules in water, ωB97M-V's barriers are 13 kJ/mol (17%) off on average, which is over a hundredfold in rate. It orders 49 of 53 clearly different pairs of molecules' rates rightly, but its differences are about as far off as the measured ones are large. Against 19 etch rates of Si, Ge and their compounds, each taken as one site's barrier, it's 27 kJ/mol (30%) off, and orders only 16 of 21 clear pairs rightly, so it doesn't predict selectivities. Its 22 activation energies are 30 kJ/mol (51%) too low on average. No molecule tested an oxidation, fluoride's attack on Si, or any bond of Si or Ge but Si–O, and nothing tested HfO₂, ZrO₂, a low-k film or any III–V compound but AlN. For Si–O bonds, ωB97M-V's barriers are 13 kJ/mol (19%) too high on average for four methylsiloxanes with H₃O⁺ and OH⁻, but 30 (30%) too low against six etch rates of silica. In our own tests, three new searches in place of the one, with an earlier and less thorough way of following them up, moved 102 barriers by 4 kJ/mol (6%) on average, 13 of them by over 10, and by at most 26. Converging and vibrating the structures again in a triple-zeta basis on every atom moved 21 smaller cases' barriers by 1.2 kJ/mol (1.4%) on average, and by at most 4. The forces leave out the grid's response. Adding it, on a finer grid, moved 34 structures' free energies by 0.3 kJ/mol on average (0.4% of a typical barrier), and by at most 3.", "separate_reactants": {"about": "The zero of every level is the cluster alone at 1 mol/L, and the etchant together with its waters at 1 mol/L, each in the continuum. That leaves out the coming together of F⁻ and NH₄⁺ from a dilute bath, whose free energy is −6 kJ/mol by ωB97M-V at 1 mol/L, from three waters round each. The etchant's waters are arranged as in a further search, for forms with fewer hydrogen bonds, whose softer vibrations lower the free energy. ", "cluster": {"centre": "Si2", "centre's_charge": 1.96, "centre's_neighbours": [{"atoms": "Si2–O7", "group": "O(Si), which leaves", "length_ang": 1.622, "bond_order": 0.72, "charge": -1.02, "hydrogen_bonds_accepted": 0}, {"atoms": "Si2–O1", "group": "OH", "length_ang": 1.63, "bond_order": 0.76, "charge": -0.91, "hydrogen_bonds_accepted": 0, "angle_from_the_leaving_atom": 111}, {"atoms": "Si2–O3", "group": "O(Si)", "length_ang": 1.622, "bond_order": 0.72, "charge": -1.02, "hydrogen_bonds_accepted": 0, "angle_from_the_leaving_atom": 109}, {"atoms": "Si2–O5", "group": "O(Si)", "length_ang": 1.616, "bond_order": 0.73, "charge": -1.02, "hydrogen_bonds_accepted": 0, "angle_from_the_leaving_atom": 110}], "highest_filled_eV": -11.045, "lowest_empty_eV": 0.694}, "etchant_with_its_waters": {"molecules": "F⁻ + NH₄⁺ + 3 H₂O", "highest_filled_eV": -11.274, "imaginary_modes_counted_as_real_per_cm": ["50i", "33i", "23i", "15i"]}}, "mechanism": "associative: the centre takes a new group, and the bond breaks afterwards", "lowest_path_found": [{"point": "the reactants' complex", "molecules": "Si₄H₁₀O₄ + F⁻ + NH₄⁺ + 3 H₂O", "free_energy_at_25_C_kJ_per_mol": {"ωB97M-V": 31.0, "PBE0-D3(BJ)": 23.3, "r²SCAN-D4": 23.1, "LC-ωPBE-D3(BJ)": 32.7, "ωB97M-V in C-PCM": 22.2}, "energy_without_thermal_terms_by_ωB97M-V_kJ_per_mol": -52.0, "centre": "Si2", "centre's_charge": 1.93, "centre's_neighbours": [{"atoms": "Si2–O7", "group": "O(Si), which leaves", "length_ang": 1.627, "bond_order": 0.72, "charge": -1.01, "hydrogen_bonds_accepted": 0}, {"atoms": "Si2–O1", "group": "OH", "length_ang": 1.609, "bond_order": 0.83, "charge": -0.94, "hydrogen_bonds_accepted": 0, "angle_from_the_leaving_atom": 111}, {"atoms": "Si2–O3", "group": "O(Si)", "length_ang": 1.623, "bond_order": 0.72, "charge": -1.02, "hydrogen_bonds_accepted": 0, "angle_from_the_leaving_atom": 111}, {"atoms": "Si2–O5", "group": "O(Si)", "length_ang": 1.642, "bond_order": 0.69, "charge": -1.01, "hydrogen_bonds_accepted": 1, "angle_from_the_leaving_atom": 107}]}, {"point": "saddle 1", "what": "Between the two ends of its descents, Si2–F9 forms.", "unstable_mode_per_cm": "135i", "that_mode_mostly_changes": ["Si2–F9"], "free_energy_at_25_C_kJ_per_mol": {"ωB97M-V": 51.4, "PBE0-D3(BJ)": 58.4, "r²SCAN-D4": 48.9, "LC-ωPBE-D3(BJ)": 60.3, "ωB97M-V in C-PCM": 47.5}, "energy_without_thermal_terms_by_ωB97M-V_kJ_per_mol": -37.3, "centre": "Si2", "centre's_charge": 1.89, "centre's_neighbours": [{"atoms": "Si2–O7", "group": "O(Si), which leaves", "length_ang": 1.64, "bond_order": 0.7, "charge": -1.01, "hydrogen_bonds_accepted": 0}, {"atoms": "Si2–O1", "group": "OH", "length_ang": 1.637, "bond_order": 0.78, "charge": -0.91, "hydrogen_bonds_accepted": 0, "angle_from_the_leaving_atom": 120}, {"atoms": "Si2–O3", "group": "O(Si)", "length_ang": 1.653, "bond_order": 0.68, "charge": -1.0, "hydrogen_bonds_accepted": 1, "angle_from_the_leaving_atom": 115}, {"atoms": "Si2–O5", "group": "O(Si)", "length_ang": 1.673, "bond_order": 0.63, "charge": -1.02, "hydrogen_bonds_accepted": 0, "angle_from_the_leaving_atom": 99}, {"atoms": "Si2–F9", "group": "F", "length_ang": 2.219, "bond_order": 0.2, "charge": -0.64, "hydrogen_bonds_accepted": 2, "angle_from_the_leaving_atom": 81}]}, {"point": "intermediate 1", "what": "an adduct", "molecules": "Si₄H₁₀O₄F⁻ + NH₄⁺ + 3 H₂O", "free_energy_at_25_C_kJ_per_mol": {"ωB97M-V": 36.8, "PBE0-D3(BJ)": 40.9, "r²SCAN-D4": 33.6, "LC-ωPBE-D3(BJ)": 44.6, "ωB97M-V in C-PCM": 31.0}, "energy_without_thermal_terms_by_ωB97M-V_kJ_per_mol": -61.2, "centre": "Si2", "centre's_charge": 1.89, "centre's_neighbours": [{"atoms": "Si2–O7", "group": "O(Si), which leaves", "length_ang": 1.774, "bond_order": 0.52, "charge": -1.01, "hydrogen_bonds_accepted": 1}, {"atoms": "Si2–O1", "group": "OH", "length_ang": 1.684, "bond_order": 0.69, "charge": -0.88, "hydrogen_bonds_accepted": 1, "angle_from_the_leaving_atom": 92}, {"atoms": "Si2–O3", "group": "O(Si)", "length_ang": 1.684, "bond_order": 0.64, "charge": -1.0, "hydrogen_bonds_accepted": 1, "angle_from_the_leaving_atom": 91}, {"atoms": "Si2–O5", "group": "O(Si)", "length_ang": 1.669, "bond_order": 0.66, "charge": -1.01, "hydrogen_bonds_accepted": 0, "angle_from_the_leaving_atom": 91}, {"atoms": "Si2–F9", "group": "F", "length_ang": 1.726, "bond_order": 0.48, "charge": -0.64, "hydrogen_bonds_accepted": 0, "angle_from_the_leaving_atom": 179}]}, {"point": "saddle 2", "what": "Between the two ends of its descents, Si2–O7 breaks.", "unstable_mode_per_cm": "141i", "that_mode_mostly_changes": ["Si2–O7"], "free_energy_at_25_C_kJ_per_mol": {"ωB97M-V": 82.2, "PBE0-D3(BJ)": 80.2, "r²SCAN-D4": 74.0, "LC-ωPBE-D3(BJ)": 88.5, "ωB97M-V in C-PCM": 74.7}, "energy_without_thermal_terms_by_ωB97M-V_kJ_per_mol": -4.9, "centre": "Si2", "centre's_charge": 1.95, "centre's_neighbours": [{"atoms": "Si2–O7", "group": "O(Si), which leaves", "length_ang": 2.425, "bond_order": 0.18, "charge": -1.03, "hydrogen_bonds_accepted": 2}, {"atoms": "Si2–O1", "group": "OH", "length_ang": 1.63, "bond_order": 0.77, "charge": -0.88, "hydrogen_bonds_accepted": 1, "angle_from_the_leaving_atom": 82}, {"atoms": "Si2–O3", "group": "O(Si)", "length_ang": 1.626, "bond_order": 0.71, "charge": -1.01, "hydrogen_bonds_accepted": 0, "angle_from_the_leaving_atom": 81}, {"atoms": "Si2–O5", "group": "O(Si)", "length_ang": 1.622, "bond_order": 0.72, "charge": -1.01, "hydrogen_bonds_accepted": 0, "angle_from_the_leaving_atom": 82}, {"atoms": "Si2–F9", "group": "F", "length_ang": 1.65, "bond_order": 0.56, "charge": -0.61, "hydrogen_bonds_accepted": 0, "angle_from_the_leaving_atom": 179}]}, {"point": "the products' complex", "molecules": "Si₃H₆O₃F⁻ + SiH₄O + NH₄⁺ + 3 H₂O", "free_energy_at_25_C_kJ_per_mol": {"ωB97M-V": 38.8, "PBE0-D3(BJ)": 30.3, "r²SCAN-D4": 29.2, "LC-ωPBE-D3(BJ)": 44.0, "ωB97M-V in C-PCM": 31.3}, "energy_without_thermal_terms_by_ωB97M-V_kJ_per_mol": -40.4, "centre": "Si2", "centre's_charge": 1.95, "centre's_neighbours": [{"atoms": "Si2–O7", "group": "OH(Si), which leaves", "length_ang": 3.566, "bond_order": 0, "charge": -0.93, "hydrogen_bonds_accepted": 1}, {"atoms": "Si2–O1", "group": "O", "length_ang": 1.58, "bond_order": 0.93, "charge": -1.03, "hydrogen_bonds_accepted": 3}, {"atoms": "Si2–O3", "group": "O(Si)", "length_ang": 1.629, "bond_order": 0.71, "charge": -1.02, "hydrogen_bonds_accepted": 0}, {"atoms": "Si2–O5", "group": "O(Si)", "length_ang": 1.629, "bond_order": 0.71, "charge": -1.02, "hydrogen_bonds_accepted": 0}, {"atoms": "Si2–F9", "group": "F", "length_ang": 1.621, "bond_order": 0.6, "charge": -0.59, "hydrogen_bonds_accepted": 0}]}], "barrier": {"at_25_C_kJ_per_mol": {"ωB97M-V": 82.2, "PBE0-D3(BJ)": 80.2, "r²SCAN-D4": 74.0, "LC-ωPBE-D3(BJ)": 88.5, "ωB97M-V in C-PCM": 74.7}, "range_over_the_methods_kJ_per_mol": 14.5, "that_range_as_percent_of_ωB97M-V's_barrier": 18, "by_ωB97M-V_it_runs": "from the separate reactants to saddle 2", "its_parts_by_ωB97M-V_kJ_per_mol": {"energy_in_a_vacuum": -104.7, "the_continuum": 99.8, "zero_point_energy": 14.9, "thermal_enthalpy": -8.9, "minus_T_times_entropy": 81.0}, "the_same_rise_by_the_structures'_B3LYP-D4_kJ_per_mol": 86.9}, "rates": [{"celsius": 25, "barrier_by_ωB97M-V_kJ_per_mol": 82.2, "log10_of_the_rate_per_second_with_1_mol_per_L_of_etchant_with_its_parts_together": {"ωB97M-V": -1.6, "PBE0-D3(BJ)": -1.3, "r²SCAN-D4": -0.2, "LC-ωPBE-D3(BJ)": -2.7, "ωB97M-V in C-PCM": -0.3}}, {"celsius": 80, "barrier_by_ωB97M-V_kJ_per_mol": 95.7, "log10_of_the_rate_per_second_with_1_mol_per_L_of_etchant_with_its_parts_together": {"ωB97M-V": -1.3, "PBE0-D3(BJ)": -1.0, "r²SCAN-D4": -0.1, "LC-ωPBE-D3(BJ)": -2.2, "ωB97M-V in C-PCM": -0.2}}], "net_reaction": {"about": "That bond's reaction with the neutral reagent, between separate molecules in the continuum with no explicit water, each at 1 mol/L but for water, which is pure. Against eight measured equilibria, ωB97M-V's net reactions are 28 kJ/mol (109%) too favourable for the four in which HF replaces a borate's OH, and 6 (47%) off on average for the rest. Against the NBS tables (Wagman et al., J. Phys. Chem. Ref. Data 11, Suppl. 2, 1982), ωB97M-V in SMD hydrates a lone HF 14 kJ/mol (43%) too weakly, and a water 4 kJ/mol (16%) too strongly, which by itself makes the side with HF too high.", "smiles": "F + O[Si](O[SiH3])(O[SiH3])O[SiH3] >> O[SiH3] + O[Si](F)(O[SiH3])O[SiH3]", "free_energy_at_25_C_kJ_per_mol": {"ωB97M-V": -27.0, "PBE0-D3(BJ)": -24.5, "r²SCAN-D4": -29.9, "LC-ωPBE-D3(BJ)": -22.6, "CCSD(T)": -26.2, "ωB97M-V in C-PCM": -24.2}, "energy_without_thermal_terms_by_ωB97M-V_kJ_per_mol": -20.9}, "other_saddles_or_held_points": {"about": "These are the structures' own B3LYP-D4 energies, with no thermal terms, above the reactants' complex. None is on the paths above.", "list": [{"between": ["intermediate 1", "an adduct"], "is_a_saddle": true, "energy_kJ_per_mol": 78.6, "changing_bonds_ang": ["O–H 1.18", "O–H 1.24"]}, {"between": ["the products' complex", "an adduct"], "is_a_saddle": true, "energy_kJ_per_mol": 81.4, "changing_bonds_ang": ["O–H 1.22", "Si–O 2.00", "N–H 1.28"]}]}, "starts_in_the_search": 9542, "series": ["Si–OSiH₃, with OH or OSiH₃ on the centre, in which what changes is the number of OSiH₃ groups on the centre", "Si(OSiH₃)₂R–OSiH₃, in which what changes is the group R on the centre", "Si(OH)–OSiH₃, with OSiH₃ or NHSiH₃ on the centre, in which what changes is the number of NHSiH₃ groups on the centre", "M(OSiH₃)₂(OH)–OSiH₃, in which what changes is the element M", "Si(OSiH₃)₂(OH)–OSiH₃ with each etchant"], "structures_ang": {"the separate cluster": ["O -2.136 1.673 -0.412", "Si -0.853 0.694 -0.181", "O -0.679 -0.334 -1.424", "Si -0.400 -1.881 -1.924", "O -1.164 -0.119 1.180", "Si -0.639 -0.753 2.608", "O 0.509 1.562 -0.025", "Si 2.131 1.660 -0.311", "H -2.162 2.243 -1.194", "H -0.120 -2.741 -0.749", "H 0.766 -1.879 -2.837", "H -1.598 -2.378 -2.639", "H -0.802 -2.225 2.562", "H 0.788 -0.408 2.813", "H -1.459 -0.191 3.706", "H 2.403 2.894 -1.083", "H 2.575 0.473 -1.080", "H 2.839 1.712 0.989"], "the reactants' complex": ["O 1.903 0.819 0.360", "Si 1.160 -0.190 -0.648", "O 2.273 -1.016 -1.493", "Si 3.523 -2.088 -1.504", "O 0.235 0.599 -1.752", "Si 0.324 1.015 -3.357", "O 0.183 -1.211 0.159", "Si -0.712 -2.586 -0.051", "F 0.658 1.958 2.202", "N -0.654 -0.156 3.096", "O -2.248 1.421 -0.509", "O -2.907 -0.355 1.437", "O -1.234 3.365 1.120", "H 1.397 1.296 1.103", "H 3.577 -2.712 -2.845", "H 4.792 -1.373 -1.231", "H 3.305 -3.128 -0.470", "H -0.834 1.891 -3.639", "H 1.591 1.736 -3.621", "H 0.258 -0.205 -4.194", "H -1.886 -2.305 -0.908", "H -1.143 -3.053 1.283", "H 0.131 -3.620 -0.699", "H -0.914 -0.060 4.083", "H -0.115 0.700 2.779", "H -0.067 -0.989 2.991", "H -1.519 -0.258 2.512", "H -1.894 2.170 0.034", "H -1.466 1.084 -0.986", "H -3.715 -0.011 1.848", "H -2.701 0.281 0.701", "H -0.827 4.111 0.656", "H -0.476 2.872 1.543"], "saddle 1": ["O -2.229 1.351 0.436", "Si -1.024 0.390 -0.115", "O 0.311 1.112 -0.769", "Si 1.427 2.211 -0.220", "O -1.744 -0.146 -1.527", "Si -2.440 0.471 -2.872", "O -0.761 -1.065 0.594", "Si -1.059 -2.631 0.178", "F 0.007 1.067 1.729", "N 1.734 -0.877 2.248", "O -1.611 2.750 2.820", "O 2.549 -1.976 -0.214", "O 1.483 -0.790 -2.474", "H -2.106 1.852 1.269", "H 0.793 3.374 0.437", "H 2.107 2.689 -1.451", "H 2.456 1.594 0.645", "H -2.487 -0.593 -3.904", "H -1.660 1.622 -3.396", "H -3.825 0.929 -2.592", "H -0.449 -3.476 1.231", "H -2.519 -2.891 0.127", "H -0.457 -2.970 -1.133", "H 2.053 -1.259 1.326", "H 1.038 -0.100 2.088", "H 2.541 -0.527 2.774", "H 0.994 -0.072 -2.020", "H -2.038 2.375 3.605", "H -0.865 2.132 2.607", "H 1.290 -1.627 2.787", "H 2.189 -1.570 -1.041", "H 0.793 -1.365 -2.840", "H 3.510 -1.987 -0.335"], "intermediate 1": ["O 1.464 1.160 0.278", "Si 0.047 0.481 0.883", "O -0.503 -0.987 0.267", "Si -1.796 -1.365 -0.690", "O -0.777 1.178 2.156", "Si -0.716 1.066 3.794", "O -0.944 1.387 -0.277", "Si -2.097 2.520 0.014", "F 1.040 -0.408 1.980", "N 1.673 -2.803 0.482", "O 3.084 -0.809 -0.875", "O 0.056 1.394 -2.832", "O 1.531 -0.891 -3.160", "H 1.311 1.819 -0.414", "H -1.908 -2.845 -0.650", "H -3.050 -0.775 -0.165", "H -1.600 -0.948 -2.096", "H -0.995 -0.316 4.257", "H 0.601 1.500 4.323", "H -1.765 1.968 4.327", "H -2.582 2.979 -1.314", "H -1.563 3.700 0.740", "H -3.259 1.981 0.763", "H 2.027 -3.026 1.417", "H 2.335 -2.150 -0.012", "H 1.558 -3.667 -0.056", "H 0.767 -2.298 0.558", "H 2.593 -0.867 -1.730", "H 2.638 -0.062 -0.415", "H -0.684 1.434 -3.456", "H -0.364 1.380 -1.937", "H 0.919 -1.640 -3.103", "H 0.960 -0.088 -3.055"], "saddle 2": ["O 1.619 1.016 0.426", "Si 0.624 -0.026 1.188", "O -0.425 0.554 2.287", "Si -0.931 0.439 3.850", "O 0.191 -1.385 0.414", "Si -0.937 -2.526 0.068", "O -1.012 0.936 -0.321", "Si -2.543 1.034 0.191", "F 1.762 -0.669 2.195", "N -0.280 -0.069 -2.675", "O 3.705 -0.067 -1.018", "O 0.438 2.949 -1.057", "O 2.051 -1.684 -2.485", "H 1.255 1.750 -0.131", "H -2.215 1.167 3.961", "H -1.127 -0.984 4.218", "H 0.071 1.050 4.756", "H -1.753 -2.822 1.270", "H -1.820 -2.066 -1.029", "H -0.218 -3.747 -0.364", "H -2.792 2.215 1.070", "H -2.981 -0.172 0.954", "H -3.487 1.161 -0.963", "H -0.602 0.312 -1.720", "H 0.566 -0.675 -2.574", "H -1.034 -0.616 -3.101", "H -0.057 0.714 -3.296", "H 3.029 0.355 -0.437", "H 4.319 -0.508 -0.412", "H -0.292 2.301 -0.814", "H 0.277 3.738 -0.518", "H 2.694 -1.169 -1.936", "H 1.904 -2.507 -1.995"], "the products' complex": ["O 0.344 0.841 0.702", "Si -0.609 0.996 1.953", "O -2.176 1.224 1.566", "Si -3.318 1.519 0.420", "O -0.534 -0.236 3.016", "Si -0.867 -1.820 3.314", "O -0.725 -0.021 -1.463", "Si -1.171 -1.608 -1.381", "F -0.193 2.290 2.836", "N 1.667 0.948 -2.685", "O 1.976 2.621 -0.409", "O 2.174 -1.107 0.677", "O 3.181 -1.280 -1.843", "H -0.301 0.355 -0.614", "H -2.787 2.433 -0.619", "H -3.742 0.245 -0.207", "H -4.480 2.150 1.089", "H -0.619 -2.074 4.752", "H 0.018 -2.683 2.494", "H -2.283 -2.113 2.987", "H -0.044 -2.508 -1.742", "H -2.281 -1.826 -2.339", "H -1.621 -1.945 -0.006", "H 1.786 1.308 -3.636", "H 0.694 0.623 -2.528", "H 2.303 0.136 -2.509", "H 1.864 1.691 -1.977", "H 1.541 3.486 -0.439", "H 1.341 2.023 0.076", "H 1.715 -1.906 0.976", "H 1.486 -0.385 0.711", "H 2.807 -1.282 -0.923", "H 2.853 -2.096 -2.250"]}, "run_times": ["search by a learned potential (OrbMol-v2) plus a model of solvation (33 atoms): 766 s on 32 vCPUs (AMD EPYC).", "convergence of saddles, with the descents to their ends, by B3LYP-D4 in C-PCM water, in PySCF, 4 runs (33 atoms): 944 to 1,177 s each on 16 vCPUs (AMD EPYC, Intel Xeon).", "relaxation of the lowest candidates by B3LYP-D4 in C-PCM water, in PySCF, 3 runs (33 atoms): 499 to 769 s each on 16 vCPUs (AMD EPYC, Intel Xeon).", "vibrations by B3LYP-D4 in C-PCM water, in PySCF, 5 runs (33 atoms): 1,041 to 1,391 s each on 32 vCPUs (AMD EPYC, Intel Xeon).", "search by a learned potential (OrbMol-v2) plus a model of solvation, 3 runs (14 to 18 atoms): 109 to 397 s each on 16 vCPUs (AMD EPYC).", "relaxation of the lowest candidates by B3LYP-D4 in C-PCM water, in PySCF (18 atoms): 395 s on 8 vCPUs (AMD EPYC).", "vibrations by B3LYP-D4 in C-PCM water, in PySCF, 2 runs (14 to 18 atoms): 130 to 315 s each on 16 vCPUs (AMD EPYC).", "relaxation of the lowest candidates by B3LYP-D4 in C-PCM water, in PySCF, 4 runs (2 to 15 atoms): 12 to 327 s each on 4 vCPUs (AMD EPYC).", "vibrations by B3LYP-D4 in C-PCM water, in PySCF, 3 runs (2 to 15 atoms): 7 to 250 s each on 4 vCPUs (AMD EPYC).", "search by a learned potential (OrbMol-v2) plus a model of solvation, 2 runs (2 to 6 atoms): 11 to 18 s each on 4 vCPUs (AMD EPYC).", "def2-TZVPD single points in PySCF, in four functionals in SMD water, and in ωB97M-V also in C-PCM and a vacuum, 5 runs (33 atoms): 794 to 975 s each on 8 vCPUs (AMD EPYC, Intel Xeon).", "def2-TZVPD single points in PySCF, in four functionals in SMD water, and in ωB97M-V also in C-PCM and a vacuum, 5 runs (2 to 18 atoms): 11 to 286 s each on 4 vCPUs (AMD EPYC)."]}